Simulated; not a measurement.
{"series": "Films of WSi2 (C11b) with diffuse faces", "what_changes": "the face and the current's direction", "about": "These values are gathered from the members' own records, and the series may have further members that aren't given here. A pair of members is compared in the methods that have both. The methods disagree on it if two put it in opposite orders, each by more than any stated margin, and it's otherwise too close to tell if one is within that margin. Signs are counted likewise. A percentage is null where the mean size is within the margin. Agreement between methods doesn't show that they're right.", "quantities": [{"quantity": "the resistivity at 10 nm and 295 K, in µΩ cm", "methods_and_checks": ["Plane-wave PAW DFT, on perfect crystals, each at its functional's own 0 K lattice. Each film or square line is a flawless single crystal at 295 K, with the bulk's bands, and with walls that are assumed to scatter every electron diffusely. Grain boundaries, liners, surface states and confinement are left out, so the narrowest widths only show that model's limit. It's solved in the relaxation-time approximation, in which each state takes the transport time of the nearest patch of the Fermi surface in the bulk's full Boltzmann solution for scattering by phonons. A mean is over 192 evenly spread orientations, as for long grains in series. This model passed its lab check on elemental metals' films. With diffuse faces the main method differed from 16 measured rises in resistivity of thin single-crystal films, of 6 elemental metals and nearly all from one laboratory, by 39% on average (12 too low), where our limit for passing is 50%, and gave about half of the one magnet's. It differed from 12 less certain values by a factor of 1.5 on average. An earlier study of this model missed a stricter limit on more films. Lines are unchecked. No compound has a firm check. The indices count a conventional cell whose a, b and c are 3.21, 3.21 and 7.80 Å."], "members": [{"member": "(001), with the current along [100]", "r²SCAN": 18.9, "PBEsol": 18.7, "RPBE": 20.7, "r²SCAN with spin–orbit coupling": 19.2}, {"member": "(001), with the current at right angles to [100]", "r²SCAN": 18.9, "PBEsol": 18.7, "RPBE": 20.7, "r²SCAN with spin–orbit coupling": 19.2}, {"member": "(100), with the current along [010]", "r²SCAN": 36.1, "PBEsol": 36.8, "RPBE": 38.5, "r²SCAN with spin–orbit coupling": 38.5}, {"member": "(100), with the current at right angles to [010]", "r²SCAN": 14.7, "PBEsol": 13.6, "RPBE": 14.9, "r²SCAN with spin–orbit coupling": 16.4}, {"member": "(110), with the current along [1-11]", "r²SCAN": 21.3, "PBEsol": 19.5, "RPBE": 21.5, "r²SCAN with spin–orbit coupling": 22.4}, {"member": "(110), with the current at right angles to [1-11]", "r²SCAN": 30.2, "PBEsol": 28.3, "RPBE": 30.7, "r²SCAN with spin–orbit coupling": 31.4}, {"member": "(101), with the current along [010]", "r²SCAN": 39.3, "PBEsol": 39.4, "RPBE": 41.7, "r²SCAN with spin–orbit coupling": 41.1}, {"member": "(101), with the current at right angles to [010]", "r²SCAN": 35.2, "PBEsol": 33.1, "RPBE": 35.4, "r²SCAN with spin–orbit coupling": 35.9}, {"member": "(111), with the current along [1-10]", "r²SCAN": 33.8, "PBEsol": 31.9, "RPBE": 34.5, "r²SCAN with spin–orbit coupling": 35.0}, {"member": "(111), with the current at right angles to [1-10]", "r²SCAN": 27.7, "PBEsol": 26.3, "RPBE": 28.2, "r²SCAN with spin–orbit coupling": 28.3}], "agreement": {"margin": 0.4, "all methods": {"on_each_member's_sign": {"agree": 10, "disagree": 0}, "on_each_pair's_order": {"agree": 44, "disagree": 0, "too_close_to_tell": 1}}, "PBEsol against r²SCAN": {"on_each_member's_sign": {"agree": 10, "disagree": 0}, "on_each_pair's_order": {"agree": 44, "disagree": 0, "too_close_to_tell": 1}, "mean_difference": -0.98, "mean_absolute_difference_as_percent_of_the_mean_size": 4.1, "mean_absolute_difference_in_changes_between_members_as_percent_of_their_mean_size": 11.4}, "RPBE against r²SCAN": {"on_each_member's_sign": {"agree": 10, "disagree": 0}, "on_each_pair's_order": {"agree": 44, "disagree": 0, "too_close_to_tell": 1}, "mean_difference": 1.07, "mean_absolute_difference_as_percent_of_the_mean_size": 3.9, "mean_absolute_difference_in_changes_between_members_as_percent_of_their_mean_size": 10.2}, "r²SCAN with spin–orbit coupling against r²SCAN": {"on_each_member's_sign": {"agree": 10, "disagree": 0}, "on_each_pair's_order": {"agree": 44, "disagree": 0, "too_close_to_tell": 1}, "mean_difference": 1.13, "mean_absolute_difference_as_percent_of_the_mean_size": 4.1, "mean_absolute_difference_in_changes_between_members_as_percent_of_their_mean_size": 7.9}}}]}